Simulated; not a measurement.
{"formula": "FeO", "space_group": "R-3m", "property": "sound speeds, the Debye temperature, and rough estimates of the thermal conductivity", "method": {"name": "Christoffel's equation for sound, starting from the crystal as relaxed in PBE+U (U = 3.5 eV on Fe)", "program": "dft", "in_general": "The elastic constants, from strained cells in the ground state's own method, give the speeds and the Debye temperature. Cahill's model gives the conductivity of a glass, and Slack's formula a rough one for the crystal, with no scattering calculated and the anharmonicity guessed from Poisson's ratio. In our test on 51 measured crystals, with r²SCAN's elastic constants, Slack's was typically off by a factor of 2.6, either way. The ground state's own program gives the stresses. Our own scripts fit the elastic constants to them, and apply the published formulas.", "caveats": ["Real wüstite lacks some of its Fe. This is ideal FeO, starting from the slightly rhombohedral cell that was measured at 10 K."]}, "values": {"longitudinal_sound_speed_of_a_polycrystal_in_km/s": null, "shear_sound_speed_of_a_polycrystal_in_km/s": null, "Debye_mean_of_the_sound_speeds_in_km/s": null, "highest_sound_speed_in_any_direction_in_km/s": null, "lowest_sound_speed_in_any_direction_in_km/s": null, "acoustic_impedance_of_a_polycrystal_in_MRayl": null, "Debye_temperature_from_the_elastic_constants_in_K": null, "least_lattice_thermal_conductivity_at_300_K_by_Cahill's_model_in_W/(m_K)": null, "lattice_thermal_conductivity_at_300_K_by_Slack's_formula_in_W/(m_K)": null}, "structure": {"cell": {"a": 3.148, "c": 7.358}, "sites": [["Fe", "3a", 0, 0, 0], ["O", "3b", 0, 0, 0.5]], "relaxed_in": "PBE+U (U = 3.5 eV on Fe)", "starting_structure": "a measured one from the Crystallography Open Database"}, "notes_on_the_results": {"notes": ["Sound, from the elastic constants by the DFT code's PBE+U: not settled. The different strains' stresses disagree too much to give reliable elastic constants."]}, "run_times": {"this_calculation": ["PBE+U relaxation in a fixed cell for the elastic constants, 5 runs (4 atoms, 500 k-points, spin-polarised, 1 step): 8 to 17 s each on 4 vCPUs (Intel Xeon), summing to 68 s."]}}